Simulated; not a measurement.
{"formula": "Co4PdIn5", "space_group": "P4/mmm", "property": "magnetocrystalline anisotropy and orbital moments", "method": {"name": "r²SCAN with spin–orbit coupling, in the projected form, by second variation, summed by tetrahedra", "program": "dft", "known_error": "On 20 ferromagnetic metals in our tests, given their measured structures and orders, it had the measured easy direction for 16 and the anisotropy constant within a factor of two for 10, but another order can reverse its sign. r²SCAN has no unique form for spins that can tilt. On 60 random magnets with small cells, in the DFT code but with smearing, older PAW data and coarser k-meshes, the spin–orbit part in its multicollinear form, which we trust less, differed from the projected form's by a median of 21%, and had the other sign for 6. In the projected form, second variation came within 10% of self-consistent runs for 56 of the 58 of those that had both."}, "notes": ["The anisotropy is for 0 K, and includes the dipolar energy. We haven't tested the orbital moments against measurements.", "The remaining notes are on the crystal's structure and ground state.", "r²SCAN puts the magnetic metals Cr, Fe and Co too low in energy beside many of their compounds, so one that has been made can seem unstable, most of all where that element is among its competing phases.", "r²SCAN can give a metal moments that are too large, or that the real one lacks, and can choose the wrong order."], "caution": "The crystal's structure or ground state is in some doubt; see the notes after the results.", "structure": {"cell": {"a": 3.145, "c": 15.904}, "sites": [["Pd", "1a", 0, 0, 0], ["Co", "2g", 0, 0, 0.2055], ["Co", "2g", 0, 0, 0.4029], ["In", "1d", 0.5, 0.5, 0.5], ["In", "2h", 0.5, 0.5, 0.1089], ["In", "2h", 0.5, 0.5, 0.3045]], "relaxed_in": "r²SCAN", "starting_structure": "a guess, made by putting other elements into a known structure and scaling its cell"}, "values": {"anisotropy_constant_MJ_per_m3": 0.23, "anisotropy_energy_meV_per_magnetic_atom": 0.055, "easy_axis": "a", "hard_axis": "b", "direction_is_clear_of_the_k_point_error": true, "orbital_moments_μB": {"spins along a": {"Pd": 0.003, "Co1": 0.081, "Co2": 0.077}, "spins along c": {"Pd": -0.002, "Co1": 0.072, "Co2": 0.077}}}, "ground_state": {"method": "r²SCAN", "program": "dft", "energy_above_hull_meV_per_atom": 187, "magnetic_order": "antiferromagnetic"}, "notes_on_the_results": {"notes": ["In the calculated order, spins are opposed in all of the Co2–Co2 pairs at 3.09 Å and in none of the Co1–Co2 pairs at 3.14 Å. An element's sites are numbered as they come in the structure. The real crystal's pattern can be another.", "Spin–orbit coupling is added to the collinear state by second variation. In r²SCAN the spin moments within atomic spheres are Co1 ±1.35, Co2 ±1.30 μB.", "The easiest direction is a. Spins along c cost 0.055 meV per magnetic atom more, and along b, the hardest, 0.106. The barrier between the first two is K = 0.226 MJ/m³, to within about 0.012 from the k-points and how they are summed. The order has less symmetry than the crystal, and this is for the domain whose spins are reversed by the shortest step along b and kept by that along a.", "In meV per magnetic atom, the energy along c less that along a is made of +0.049 from spin–orbit coupling in second variation with smearing, +0.003 from removing the smearing and +0.004 from the dipolar fields between the atoms (without a sample's shape). Half the change in each element's spin–orbit energy is Pd +0.000, Co +0.051, In −0.005. That splits what two elements cause together equally between them, and would add up to the first part if second order were exact.", "Orbital moments are means over a site's atoms, projected on orthogonalised (Löwdin) atomic orbitals, in second variation, and positive where parallel to the atom's spin.", "The dipolar part is summed over the spin density of the run without spin–orbit coupling. It leaves out each atom's field on itself, taking an atom to be all the points that lie nearest to it. With touching spheres as the atoms, it would be +0.003 meV per magnetic atom, in place of +0.004.", "In its projected form, r²SCAN sees the spin density only along the direction that is being tested, so a tilt of the spins away from that direction has no exchange field.", "The finest k-mesh has 1,120 points. The directions' energies are summed on it by tetrahedra, which have no smearing but converge more slowly with the k-mesh. The density, the spin and orbital moments and the elements' shares have a Gaussian smearing of 0.1 eV. The PAW data and the cutoff, of 561 eV, are the defaults of the DFT code.", "The remaining notes are on the crystal's structure and ground state.", "In its magnetic order, a distortion strains the crystal by up to 1.5%, which is averaged out in the structure that is given."]}, "run_times": {"this_property": ["r²SCAN single point (20 atoms, 140 k-points, spin-polarised): 30 s on 8 vCPUs (Intel Xeon).", "NumPy and SciPy, dipolar sum over the spin density: 7 s on 8 vCPUs (Intel Xeon).", "r²SCAN single point with force-theorem magnetic anisotropy, continued from the converged state, 2 runs (20 atoms, 140 k-points, spin-polarised): 1.9 min and 7.3 min (1,120-point k-mesh for the non-self-consistent bands) on 8 vCPUs (Intel Xeon).", "Together these used 79 vCPU-minutes."]}}